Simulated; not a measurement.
{"formula": "Zr2Ni2AlBi", "space_group": "I-42d", "property": "piezoelectric response", "method": {"name": "r²SCAN, from the Berry phases and stresses of strained cells, the Born charges and the vibrations at Γ, at 0 K", "program": "dft", "known_error": "In our tests of r²SCAN on three crystals like wurtzite, d₃₃ was 2 to 20% from the measured one, and a soft crystal's coefficients, or those whose electrons' and atoms' parts largely cancel, can be much further off."}, "notes": ["The coefficients are the independent ones of one domain, in Voigt's notation, with x along a and y in the plane of a and b. e is for a held strain, and d for a free crystal. Both change sign in the inverted crystal.", "The values leave out spin–orbit coupling.", "The remaining notes are on the crystal's structure and ground state.", "In an intermetallic compound, boride, carbide or silicide of a transition metal, the gap in r²SCAN can be too wide as well as too narrow."], "caution": "Some of these results are doubtful; see the notes after them.", "structure": {"cell": {"a": 6.09, "c": 12.172}, "sites": [["Zr", "8c", 0, 0, 0.2425], ["Ni", "8d", 0.2361, 0.25, 0.125], ["Al", "4a", 0, 0, 0], ["Bi", "4b", 0, 0, 0.5]], "relaxed_in": "r²SCAN", "starting_structure": "a calculated one from the Open Quantum Materials Database"}, "values": {"largest_longitudinal_e_C_per_m2": 0.05, "largest_longitudinal_d_pC_per_N": 0.4, "largest_shear_d_pC_per_N": 0.9, "size_of_hydrostatic_d_pC_per_N": 0.0, "largest_longitudinal_g_mV_m_per_N": 1.6, "largest_thickness_coupling_k2_percent": 0.0, "largest_shear_thickness_coupling_k2_percent": 0.0, "largest_clamped_film_e31f_C_per_m2": 0.07, "largest_harvesting_figure_GPa": 0.02, "e_C_per_m2": {"e14": -0.06, "e36": -0.01}, "d_pC_per_N": {"d14": -0.9, "d36": -0.2}, "elastic_constants_GPa": {"C11": 241, "C12": 68.1, "C13": 65.2, "C33": 235, "C44": 67.9, "C66": 68.0}}, "ground_state": {"method": "r²SCAN", "program": "dft", "energy_above_hull_meV_per_atom": 0, "magnetic_order": "none"}, "notes_on_the_results": {"notes": ["The longitudinal e is largest in size along (x, y, z) = (0.58, 0.58, 0.58), at −0.05 C/m². Of that, +0.12 comes from the electrons with the atoms held, and −0.17 from the atoms' shifts, to which the vibration at 226 cm⁻¹ (57% Zr and 33% Ni, by kinetic energy) gives −0.14.", "A plate's most nearly longitudinal thickness vibration has a coupling k² of under 0.1%, however the plate is cut. A shear thickness vibration's k² is under 0.1% in any cut.", "In a film that its substrate holds in the plane, the transverse coefficient e₃₁,f, which is the charge on its faces for a stretch in the plane, is up to 0.07 C/m² in size, with the film's normal along (x, y, z) = (0.37, 0.82, 0.43). With that normal, e₃₁,f is +0.07 C/m² for a stretch along (x, y, z) = (−0.64, −0.11, 0.76), against 0.00 for one across that. Of the +0.07, −0.11 comes from the electrons with the atoms held, and +0.18 from the atoms' shifts, to which the vibration at 226 cm⁻¹ (57% Zr and 33% Ni, by kinetic energy) gives +0.20. The harvesting figure e₃₁,f²/ε is under 0.1 GPa.", "In size, the largest longitudinal d is 0.4 pC/N, along (x, y, z) = (0.58, 0.58, 0.58). The largest voltage coefficient g of a plate with electrodes on its faces, which is d over the free crystal's permittivity, both along its normal, is 1.6 mV m/N, along (x, y, z) = (0.58, 0.58, 0.57). The largest shear coefficient of any cut is 0.9 pC/N in size, with the field along a, and the shear in the plane normal to the field. The crystal isn't polar, so an equal pressure on all sides gives no polarisation.", "No total e here reaches 0.1 C/m², and two programs' values can differ by 0.02 C/m², so e and the figures that follow from it are rough."]}, "run_times": {"this_property": ["r²SCAN DFPT Γ-point phonons, permittivity and Born charges with their ground state (12 atoms, 200 k-points, further k-points of its own for the field's response): 1.8 min on 16 vCPUs (AMD EPYC).", "r²SCAN single point with Berry-phase polarisation (12 atoms, 8×8×8 k-mesh): 28 s on 4 vCPUs (AMD EPYC).", "r²SCAN single point with Berry-phase polarisation, 4 runs (12 atoms, 8×8×8 k-mesh): 20 to 36 s each on 16 vCPUs, summing to 2.0 min.", "Together these used 62 vCPU-minutes."]}}